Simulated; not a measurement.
{"formula": "LiEu(SO4)2", "space_group": "P-4n2", "property": "electronic permittivity and Born charges", "method": {"name": "HSE06 perturbation theory, with the ions held, on the structure from r²SCAN, in its magnetic order and averaged over that order's domains", "program": "dft", "known_error": "In our tests of HSE06 on 15 magnetic insulators, beside four in which it gave no value or didn't finish, the electronic permittivity was typically 6% from the measured one, and no crystal's mean error was much over 10%, except in two compounds of Eu, whose values were 20 and 51% too high."}, "notes": ["The indices and the reflectance, at normal incidence, hold well below the gap and above the vibrations, and the polarisability is by Clausius and Mossotti's relation. A single permittivity is a mean over directions, and the single index and the reflectance follow from the mean electronic permittivity. The principal indices are listed lowest first, and the birefringence is their spread.", "Tensors have x along a and y in the plane of a and b, and a Born tensor is that of the atom at its site's listed position, with a row for each direction of the field. An element's sites are numbered in the structure's order.", "The remaining notes are on the crystal's structure and ground state.", "r²SCAN puts Eu's filled 4f levels too high, which narrows the gap of a compound of divalent Eu or closes it, and its volume can be 5% too small. It also binds trivalent Eu too weakly, by about 0.6 eV for each Eu atom beyond its usual error, in our test against measurement.", "Beside the open 4f shell of trivalent Ce, Eu or Yb, the gap in r²SCAN usually opens at the 4f levels, and was 4 to 8 times too narrow in our tests on five oxides.", "r²SCAN can choose the wrong magnetic order, or give one to a crystal that really has none."], "caution": "Some of these results are doubtful; see the notes after them.", "structure": {"cell": {"a": 7.599, "c": 6.142}, "sites": [["Li", "2c", 0, 0.5, 0.25], ["Eu", "2d", 0, 0.5, 0.75], ["S", "4f", 0.2214, 0.2786, 0.25], ["O", "8i", 0.0949, 0.798, 0.678], ["O", "8i", 0.097, 0.3248, 0.0702]], "relaxed_in": "r²SCAN", "starting_structure": "a measured one from the Crystallography Open Database"}, "values": {"electronic_permittivity": 2.45, "refractive_index": 1.57, "principal_refractive_indices": [1.542, 1.578, 1.578], "birefringence": 0.036, "reflectance_below_the_gap": 0.049, "electronic_polarisability_Å3_per_formula_unit": 13.8, "electronic_permittivity_tensor": [[2.49, 0, 0], [0, 2.49, 0], [0, 0, 2.38]], "born_charges_e": [{"site": "Li", "mean": 0.91, "tensor": [[0.97, -0.32, 0], [-0.32, 0.97, 0], [0, 0, 0.81]]}, {"site": "Eu", "mean": 3.96, "tensor": [[3.91, 0.7, 0], [0.7, 3.91, 0], [0, 0, 4.05]]}, {"site": "S", "mean": 3.69, "tensor": [[3.76, -1.24, 0.03], [-1.24, 3.76, 0.03], [0.31, 0.31, 3.55]]}, {"site": "O1", "mean": -1.4, "tensor": [[-1.95, -0.55, -0.22], [-0.57, -1.37, 0.03], [-0.15, 0.03, -0.89]]}, {"site": "O2", "mean": -1.66, "tensor": [[-1.61, 0.66, -0.86], [0.68, -1.27, 0.6], [-0.86, 0.5, -2.1]]}]}, "ground_state": {"method": "r²SCAN", "program": "dft", "energy_above_hull_meV_per_atom": 128, "magnetic_order": "ferromagnetic", "kind_of_order_is_decided_in_this_method": false}, "notes_on_the_results": {"notes": ["Where the gap without exact exchange is narrow or closed, as it is here, HSE06's electronic permittivity can be far off.", "The structure's stability wasn't tested in HSE06. In r²SCAN a vibration at Γ is imaginary, at 127i cm⁻¹.", "The remaining notes are on the crystal's structure and ground state.", "Its volume ends 9% larger than in the measured structure from which it began, which is beyond the usual error.", "The crystal's relaxation began in space group Pnn2 with 24 atoms in the primitive cell, and ended within 0.03 Å of the higher symmetry of space group P-4n2.", "Its Eu has a moment of about 6 μB, which marks it as trivalent, or nearly so. The real trivalent ion has no moment in its ground state, since its orbital moment, which is left out here, cancels its spin. r²SCAN also puts its one empty majority-spin 4f level at or just above the Fermi level, which closes any real gap or makes it far too narrow.", "The magnetic order is undecided, since the lowest states are too close to rank with confidence.", "The gap depends on the order: in r²SCAN and on the same k-points, another state, with opposed spins and no net moment, has a gap that is 0.06 eV wider."]}, "run_times": {"this_property": ["HSE06 single point (24 atoms, 24 k-points, spin-polarised): 58 s on 16 vCPUs (Intel Xeon).", "HSE06 DFPT permittivity and Born charges with their ground state (24 atoms, 24 k-points, further k-points of its own for the field's response, spin-polarised): 8.2 min on 32 vCPUs (Intel Xeon).", "Together these used 4.6 vCPU-hours."]}}